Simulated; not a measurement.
{"step": "Mo(PhEt)* → Mo(cyclo[C(CHCH3)CHCHCHCHCH])* + H*", "abbreviations": {"PhEt": "ethylbenzene, C8H10"}, "face": "Mo(111)", "about": "Part of a network of reactions for the thermal atomic layer deposition of Mo on itself. The slab was cut from the crystal at rev-vdW-DF2's lattice (a = 3.149 Å), and is 9.7 Å thick, with its lowest 50% of atoms held. In rev-vdW-DF2 its surface energy is 8% above that of the lowest face that was tried, (110). In rev-vdW-DF2's tests of this slab with Cl, CO and an adatom, a finer k-mesh than the energies' moved an energy of adsorption by up to 0.03 eV (1.5%), a wider cell (where the site was the same) by 0.010 eV (0.6%), and more held layers by 0.06 eV (3.7%), where the percentages are of those energies' mean size.", "method": "Plane-wave PAW DFT in our DFT code. rev-vdW-DF2 made the structures and vibrations, from starts that learned potentials proposed, and r²SCAN+rVV10, optB88-vdW and RPBE are single points on those structures. optB88-vdW is close kin to rev-vdW-DF2, so their agreement shows little, and RPBE has no dispersion, so it binds large fragments too weakly. A star marks what is adsorbed. Each fragment is alone in its cell on a clean face, where a film that grows is crowded and rough. Energies are electronic, with no zero-point energy unless they say so. The slab is Mo84, with its lowest 42 atoms held, in a cell of 1.20 nm² by 27.5 Å, with a dipole correction. Its k-mesh is 2×2 shifted for structures and 3×3 shifted for energies, which are extrapolated from a Gaussian smearing of 0.2 eV. Each energy had a search for lower electronic states. rev-vdW-DF2's also tested for a magnet, and the other methods have spin only where it found one. Wavenumbers are with the slab held still, so by the reduced mass the stretch of a bond to one of its atoms is too low, by up to about half where that atom is much the lighter. Reactants and products are each at their lowest found, and apart, from runs that aren't among those timed here. Atoms count as bonded within 1.22 times the sum of their covalent radii plus 0.1 Å, and hollows of different stacking aren't told apart.", "search": "The learned potential PET-MAD began 18 scans and 40 guesses with the bonds half made, and refined the lowest, which it also tried at 24 other places. Another learned potential climbed from 32 copies of the lowest tops. DFT tried 4 of the lowest paths, and a lower one may exist. Moves between sites and conformers are taken to be faster than the step. One calculator jumped between all these structures, which is the likely cause of any warning on its trajectory's energy.", "known_errors": ["Against 15 barriers of small molecules on Ru, Rh, Ir and NiAl, derived from measurements (three are those of functionals that match molecular beams, one of them RPBE), the mean absolute error was 0.41 eV (46% of the mean size) in rev-vdW-DF2, 0.50 (55%) in r²SCAN+rVV10, 0.35 (39%) in optB88-vdW and 0.16 (18%) in RPBE. On average rev-vdW-DF2 put the 7 from the gas 0.56 eV (77%) too low, the 5 splittings on the surface 0.29 eV (31%) too low and the 3 recombinations 0.28 eV (22%) too high. In rev-vdW-DF2, 29 differences between them of over 0.2 eV (0.87 on average) were 58% off, and 86% had the right sign. So rev-vdW-DF2 missed our pass mark (0.2 eV and 25%, with differences under 50% off and 85% right in sign). RPBE met it. Trends between faces are barely tested. No measured case had a halogen, a precursor or a large ligand, or was on Mo or a silicide.", "In all 26 whole reactions that were checked against tabulated enthalpies (of metal halides, carbonyls and RuO₄), all four methods put the way from the gaseous precursor to the film too far uphill, by a mean 1.6 to 1.9 eV a molecule (47% to 57% of the mean size). Their spread doesn't show this error, and how it's shared among the steps is unknown.", "A random 162 steps were searched again on PET-MAD alone, about three times as hard and from another seed. In rev-vdW-DF2 its top was over 0.1 eV lower (about 14% of a typical barrier) in 24, and that much higher in 11. Only 10 of the lower ones were converged saddles that lead to the products, and those were at most 0.5 eV lower.", "As a test of the program alone, VASP made r²SCAN+rVV10 single points on the same structures for 1099 steps of smaller fragments without spin. Its barriers differed from our DFT code's by a mean 0.004 eV (0.6% of their mean size), and by at most 0.03."], "outcome": "The top is a saddle that was converged on DFT's forces, with a negative curvature along its mode. DFT relaxations from its two sides gave the structures before and after it. Those could stop at 0.05 eV/Å, so either may be a shelf and no true minimum.", "top_above_the_reactants_eV": {"rev-vdW-DF2": 0.47, "r²SCAN+rVV10": 0.45, "optB88-vdW": 0.59, "RPBE": 1.02, "range": "0.57 eV, 90% of their mean size (0.14 eV without RPBE)"}, "reaction_energy_eV": {"rev-vdW-DF2": -0.24, "r²SCAN+rVV10": -0.28, "optB88-vdW": -0.24, "RPBE": -0.04, "range": "0.24 eV, 120% of their mean size (0.04 eV without RPBE)", "signs": "agree"}, "rates": {"about": "By transition-state theory, at kT/h over the highest in free energy of the top and the two sides, with no tunnelling, diffusion or count of equivalent paths. Where two fragments meet, a constant is per site, and is to be multiplied by both coverages. The adsorbate's atoms vibrate harmonically on a rigid slab, with imaginary modes and those under 50 cm⁻¹ raised to that, which understates the entropy of what is loosely bound.", "°C": [200, 300, 400], "forward": {"rev-vdW-DF2_zero_point_change_to_the_top_eV": -0.24, "rev-vdW-DF2_prefactor_over_the_top_at_300_°C_per_s": "3.9e+11", "log10_rate_constant_per_s": {"rev-vdW-DF2": [9.0, 9.5, 9.9], "r²SCAN+rVV10": [9.3, 9.7, 10.1], "optB88-vdW": [7.8, 8.5, 9.0], "RPBE": [3.2, 4.7, 5.8], "range": [6.1, 5.0, 4.3], "range_without_RPBE": [1.5, 1.2, 1.1]}}, "backward": {"rev-vdW-DF2_zero_point_change_to_the_top_eV": -0.08, "rev-vdW-DF2_prefactor_over_the_top_at_300_°C_per_s": "1.9e+12", "log10_rate_constant_per_s": {"rev-vdW-DF2": [5.5, 6.7, 7.6], "r²SCAN+rVV10": [5.3, 6.5, 7.4], "optB88-vdW": [4.2, 5.6, 6.7], "RPBE": [1.8, 3.7, 5.0], "range": [3.7, 3.0, 2.6], "range_without_RPBE": [1.3, 1.1, 0.9]}}}, "in_rev-vdW-DF2": {"apart": {"Mo(PhEt)*": "Mo to 7 Mo", "Mo(cyclo[C(CHCH3)CHCHCHCHCH])*": "Mo to 7 Mo; C to 1 Mo", "H*": "H to 2 Mo"}, "along_the_path": {"before": {"eV_against_the_top_on_the_structures_mesh": -0.17, "parting_C6–H7_Å": 1.1, "bonded": "Mo to 7 Mo; C to 1 Mo (×3); C to 2 Mo (×2); H to 1 Mo"}, "top": {"eV_against_the_top_on_the_structures_mesh": 0.0, "parting_C6–H7_Å": 1.48, "bonded": "Mo to 7 Mo; C to 1 Mo (×3); H to 2 Mo; C to 2 Mo (×2)"}, "after": {"eV_against_the_top_on_the_structures_mesh": -0.56, "parting_C6–H7_Å": 2.94, "bonded": "Mo to 7 Mo; C to 1 Mo (×4); H to 3 Mo; C to 2 Mo (×2); H to 1 Mo"}}, "at_the_top": {"bonds_to_the_slab_Å": {"Mo1–Mo(s)": [2.51, 2.52, 2.71, 2.83, 2.96, 3.02, 3.12], "C6–Mo(s)": [2.52], "H7–Mo(s)": [1.89, 2.03], "C9–Mo(s)": [2.38], "C10–Mo(s)": [2.26, 2.56], "C12–Mo(s)": [2.4, 2.6], "C14–Mo(s)": [2.44]}, "own_bonds_Å": {"C2–C6": 1.52, "C6–C9": 1.43, "C9–C10": 1.49, "C10–C12": 1.47, "Mo1–C14": 2.5, "C12–C14": 1.45, "Mo1–C16": 2.21, "C14–C16": 1.44, "Mo1–C18": 2.44, "C9–C18": 1.45, "C16–C18": 1.43}, "bader_charge_e": -1.05, "bader_charges_e": {"Mo1": 0.23, "C2": 0.04, "C6": -0.08, "C9": -0.12, "C10": -0.27, "C12": -0.21, "C14": -0.22, "C16": -0.18, "C18": -0.19}, "work_function_eV": {"clean": 4.27, "with_it": 3.67}, "d_band_centre_of_the_bonded_atoms_when_clean_eV": -0.17, "largest_move_of_a_slab_atom_Å": 0.24, "wavenumbers_cm-1": "610i 77 96 128 151 161 170 176 194 226 244 252 319 343 399 450 503 530 556 600 675 704 729 773 793 813 871 875 949 972 994 1015 1050 1078 1082 1110 1174 1248 1260 1322 1335 1360 1368 1381 1414 1423 1442 1465 2649 2907 2931 2991 3017 3020 3029 3074 3100", "structure_Å": "Mo1 0.00 0.00 0.90; C2 4.36 -1.43 3.26; H3 4.16 -1.97 4.20; H4 4.14 -0.36 3.42; H5 5.43 -1.50 3.03; C6 3.55 -2.03 2.13; H7 4.25 -1.27 1.06; H8 3.93 -3.01 1.79; C9 2.12 -1.97 2.11; C10 1.30 -3.13 1.65; H11 1.70 -4.11 2.04; C12 -0.16 -3.00 1.79; H13 -0.71 -3.95 1.84; C14 -0.76 -1.84 2.42; H15 -1.78 -1.94 2.82; C16 0.07 -0.80 2.96; H17 -0.35 -0.07 3.66; C18 1.47 -0.81 2.68; H19 2.08 -0.07 3.18; Mo(s) 0.13 -0.11 -1.60; Mo(s) 0.95 -2.60 -0.53; Mo(s) 1.82 1.82 -0.68; Mo(s) -2.45 0.36 -0.71; Mo(s) -1.62 -2.03 0.14; Mo(s) 2.68 -0.61 0.24; Mo(s) -0.73 2.27 0.11; Mo(s) 5.20 -1.12 -0.73; Mo(s) 1.86 -5.05 0.06"}}, "run_times": ["a search for a fragment's poses with the learned potential PET-MAD (103 atoms): 1,299 s on 16 vCPUs (Intel Xeon).", "a search for a step's saddles with the learned potential PET-MAD (103 atoms): 791 s on 16 vCPUs (Intel Xeon).", "rev-vdW-DF2 search for a saddle and its ends in our DFT code, with the learned potential PET-MAD choosing the steps, 2 runs (103 atoms): 666 to 1,221 s each on 16 vCPUs (AMD EPYC).", "rev-vdW-DF2 relaxation of a slab in our DFT code (84 atoms): 71 s on 16 vCPUs (Intel Xeon).", "rev-vdW-DF2 single point on a slab in our DFT code, with a search for lower electronic states, 3 runs (84 to 103 atoms): 73 to 1,200 s each on 16 vCPUs (AMD EPYC, Intel Xeon).", "r²SCAN+rVV10 single point on a slab in our DFT code, with a search for lower electronic states, 2 runs (84 to 103 atoms): 220 to 360 s each on 16 vCPUs (AMD EPYC).", "optB88-vdW single point on a slab in our DFT code, with a search for lower electronic states, 2 runs (84 to 103 atoms): 70 to 97 s each on 16 vCPUs (AMD EPYC).", "RPBE single point on a slab in our DFT code, with a search for lower electronic states, 2 runs (84 to 103 atoms): 80 to 133 s each on 16 vCPUs (AMD EPYC, Intel Xeon).", "searches for saddles and their ends with a learned potential, and not DFT (103 atoms): 20 s on one shared H100.", "rev-vdW-DF2 force constants of an adsorbate by finite differences in our DFT code, 4 runs (103 atoms): 841 to 1,395 s each on 16 vCPUs (AMD EPYC, Intel Xeon)."]}